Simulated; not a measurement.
{"formula": "Zr2Ir4Zn3", "space_group": "C2/m", "property": "electric field gradients and quadrupole couplings", "method": {"name": "r²SCAN", "program": "dft", "known_error": "These runs use's own PAW data, which differ from the ground state's."}, "notes": ["The gradients are for atoms at rest. Vzz is the tensor's principal value of largest size. A coupling is the size of eQVzz/h, for the isotope's tabulated quadrupole moment Q (Stone, IAEA, INDC(NDS)-0833, 2021). A site's number counts its element's sites in the structure's order.", "Spin–orbit coupling is left out, which can move the gradients at and beside Ir. In our tests it moved some heavy elements' by next to nothing, and Bi's in Bi₂Se₃ by over half."], "caution": "Some of these results are doubtful; see the notes after them.", "values": {"sites": {"Zr": {"Vzz_1e21_V_per_m2": 6.96, "asymmetry": 0.29, "isotope": "91Zr", "quadrupole_coupling_size_MHz": 29.6, "highest_NQR_line_MHz": 8.74}, "Ir1": {"Vzz_1e21_V_per_m2": 3.62, "asymmetry": 0.73, "Vzz_axis": "at 55° to its shortest bond (to Ir)", "isotope": "191Ir", "quadrupole_coupling_size_MHz": 71.3, "highest_NQR_line_MHz": 38.7}, "Ir2": {"Vzz_1e21_V_per_m2": 15.1, "asymmetry": 0.08, "Vzz_axis": "at 46° to its shortest bond (to Zn)", "isotope": "191Ir", "quadrupole_coupling_size_MHz": 299, "highest_NQR_line_MHz": 150}, "Zn1": {"Vzz_1e21_V_per_m2": -1.68, "asymmetry": 0.46, "isotope": "67Zn", "quadrupole_coupling_size_MHz": 4.95, "highest_NQR_line_MHz": 1.43}, "Zn2": {"Vzz_1e21_V_per_m2": 1.68, "asymmetry": 0.34, "isotope": "67Zn", "quadrupole_coupling_size_MHz": 4.94, "highest_NQR_line_MHz": 1.45}}}, "structure": {"cell": {"a": 8.498, "b": 4.128, "c": 8.228, "beta": 105.44}, "sites": [["Zr", "4i", 0.3239, 0, 0.7783], ["Ir", "4i", 0.0205, 0, 0.3473], ["Ir", "4i", 0.3397, 0, 0.1114], ["Zn", "2a", 0, 0, 0], ["Zn", "4i", 0.3491, 0, 0.4406]], "relaxed_in": "r²SCAN", "starting_structure": "a calculated one from the Alexandria database"}, "ground_state": {"method": "r²SCAN", "program": "dft", "energy_above_hull_meV_per_atom": 71, "magnetic_order": "none"}, "notes_on_the_results": {"notes": ["By Löwdin's projections in the DFT code, Ir1's d orbitals hold 8.21 electrons, and dxy + dx²−y² − (dxz + dyz)/2 − dz² is −0.04, with z along the axis of Vzz; Ir2's d orbitals hold 8.16 electrons, and dxy + dx²−y² − (dxz + dyz)/2 − dz² is −0.09, with z along the axis of Vzz. These counts move charge from anions to cations, so they compare only between sites with like neighbours, and to about 0.03 electron. A positive imbalance makes Vzz more positive, but uneven p orbitals, which aren't counted, often outweigh it.", "The gradient at Ir1 and Ir2 is less sure than the known error says.", "At Zr, Zn1 and Zn2, a coarser mesh of k-points may change the gradient by up to a quarter, or by 0.04 × 10²¹ V/m² where it is small."]}, "run_times": {"this_property": ["r²SCAN single point with electric field gradients (9 atoms, 2,800 k-points): 92 s on 16 vCPUs (Intel Xeon).", "r²SCAN single point with electric field gradients on a coarser k-mesh as a check (9 atoms, 1,512 k-points): 72 s on 4 vCPUs (Intel Xeon).", "r²SCAN single point (9 atoms, 648 k-points): 39 s on 16 vCPUs (Intel Xeon).", "Together these used 40 vCPU-minutes."]}}